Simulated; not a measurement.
{"formula": "YbAuBi", "space_group": "P6_3mc", "property": "orbital make-up of the electronic states", "method": {"name": "r²SCAN+rVV10, with Löwdin's projections of the states", "program": "our DFT code", "known_error": "In our tests on 61 crystals, our DFT code and VASP agreed within 0.05 eV on a centre and 1 point on a share nine times in ten, but another choice of orbitals often changes a share by 10 to 60% of itself, and typically moves a centre by 0.1 eV, or by 0.3 for an early metal's d and 0.7 for a metal's p."}, "notes": ["Our DFT code projects the states on free atoms' orbitals, made orthogonal by Löwdin's method, and our own script averages over energy, so counts and shares are approximate.", "A shell's centre is the mean energy of the middle 80% of its filled states, over all its element's atoms, and its marks are the means around their 10% and 90% points. Its count includes its share of the bonds, so a formally empty shell has one too.", "Energies are from the Fermi level, and states are counted down to −12 eV, or −17 for Yb 5d, Bi 6s and Bi 6p. A shell may have gaps between its marks, so its centre is a mean and needn't be a level. Weight in a distant band can pull a mark far out, and the centre too.", "Densities of states are of both spins, and are converged to about 5%, except beside narrow peaks and in dips. Those at the Fermi level are averaged over about 0.1 eV, so beside a steep edge they take in its tail.", "The rest of the states lies in shells that aren't named, such as most elements' outer s, or in no orbital, as between the atoms. Most metals' empty p shells aren't projected on, so their neighbours' counts and shares take in part of that weight.", "The d shell of Yb is wide enough to take in part of the neighbours' states, so its weight in the filled states and at the Fermi level can be too high.", "These states are calculated without spin–orbit coupling, which would split Au 5d, Bi 6p and Yb 4f.", "The remaining notes are on the crystal's structure and ground state.", "A real form can lie above another if it is made at high pressure or temperature. DFT can also misrank two forms, as r²SCAN puts rutile above anatase, and hcp Co above bcc.", "r²SCAN binds trivalent Yb too weakly, by about 0.6 eV for each Yb atom beyond its usual error, and divalent YbCl₂ by 0.4, in our tests against measurement."], "caution": "The crystal's structure or ground state is in some doubt; see the notes after the results.", "values": {"filled_shells": {"Yb 5d": {"electrons_per_atom": 1.8, "centre_eV": null, "lower_mark_eV": null, "upper_mark_eV": -1.3}, "Yb 4f": {"electrons_per_atom": 13.8, "centre_eV": -0.48, "lower_mark_eV": -0.5, "upper_mark_eV": -0.4}, "Au 5d": {"electrons_per_atom": 9.6, "centre_eV": -5.51, "lower_mark_eV": -6.2, "upper_mark_eV": -4.2}, "Bi 6s": {"electrons_per_atom": 1.6, "centre_eV": -12.0, "lower_mark_eV": -12.6, "upper_mark_eV": -7.0}, "Bi 6p": {"electrons_per_atom": 3.6, "centre_eV": -3.68, "lower_mark_eV": -6.5, "upper_mark_eV": -1.5}}, "states_at_the_fermi_level_per_eV_per_atom": 0.25, "mean_states_per_eV_per_atom_in_ranges_from_the_fermi_level": {"−1.5 to 0 eV": 3.21, "−0.3 to 0 eV": 0.19, "0 to 0.3 eV": 0.43, "0 to 1.5 eV": 0.51}, "shares_at_the_fermi_level_percent": {"Yb 5d": 27, "Yb 4f": 23, "Bi 6p": 16, "Au 5d": 5, "Bi 6s": 5, "the rest": 25}, "states_at_the_fermi_level_per_eV_per_atom_of_its_element": {"Yb 5d": 0.2, "Yb 4f": 0.17, "Au 5d": 0.039, "Bi 6s": 0.036, "Bi 6p": 0.12}}, "structure": {"cell": {"a": 4.769, "c": 7.71}, "sites": [["Yb", "2a", 0, 0, 0], ["Au", "2b", "1/3", "2/3", 0.1679], ["Bi", "2b", "1/3", "2/3", 0.7754]], "relaxed_in": "r²SCAN+rVV10", "starting_structure": "a calculated one from the Materials Project"}, "ground_state": {"method": "r²SCAN+rVV10", "program": "our DFT code", "energy_above_hull_meV_per_atom": 56, "magnetic_order": "none"}, "notes_on_the_results": {"notes": ["Part of Yb 5d lies far down, among the s bands, which pull its lower mark down to −11.9 eV, and can pull its centre too, which comes out at −4.58 eV, so neither is given as a value.", "Within 1.5 eV of the Fermi level the density of states, per eV and atom and averaged over about 0.1 eV, is highest (22.07) at −0.50 eV. It stays above half of that from −0.58 to −0.38 eV. Within 1.5 eV of the Fermi level it is lowest (0.11) at −0.80 eV.", "The remaining notes are on the crystal's structure and ground state.", "The crystal lies 56 meV per atom above another structure of this formula, one from our own calculations in space group F-43m.", "r²SCAN puts ytterbium's filled 4f states too high, which often closes a gap. In that functional the crystal's electrons nearly fill whole bands, so the real one may well be a semiconductor.", "Spin–orbit coupling takes the ground state's density of states at the Fermi level from 0.25 to 0.41 per eV per atom."]}, "run_times": {"this_property": ["Our DFT code, r²SCAN+rVV10 single point with density of states (6 atoms, 405 k-points, 2,304-point k-mesh for the density of states): 22 s on 16 vCPUs (AMD EPYC)."]}}